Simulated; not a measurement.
{"material": "bilayer TaCoTe₂", "family": "van der Waals bilayers", "design": {"layer": "TaCoTe2"}, "joint": "bilayer TaCoTe₂", "method": "Two layers in vacuum, at 0 K, with their atoms and lattice relaxed in r²SCAN+rVV10 (PAW, 500 eV, and 700 eV for the lattice). They are also pressed up to 1.2 Å closer and relaxed again, and the lower minimum is kept. Stiffnesses are those between the layers' centres of mass, with each plane of atoms free to move as a whole, and that for shear is the mean of two directions. The parted layers keep the joint's lattice. Where a crystal has two unlike gaps that alternate, only one is calculated. Band gaps are found on a k-mesh, where any spin–orbit shift is r²SCAN's, and any shift to HSE06 is interpolated from a mesh that may be coarser. Energies and forces have no spin–orbit coupling or dipole correction. No other stacking, magnetic order or charge-density wave is sought.", "check_against_measurements": {"summary": "Against the shear modes of few-layer graphene, hBN and 18 stacks of chalcogenides, measured by Raman scattering or pump and probe, the mean shear stiffness was 38% off in a change between two of them, and it met the check's bar only without Bi₂Te₃ (Zhao et al., 2014), which had been set aside beforehand. It was too low in every case, and by 26 to 62% in the tellurides, among them MnBi₂Te₄ (Bartram et al., 2022), the only magnet or ternary, and one crystal's softer direction was threefold off (Froehlicher et al., 2017). Against breathing modes the normal stiffness was too low in 17 of 20 crystals, and most of its error is from Bi₂Te₃ and MnBi₂Te₄, whose measurements others contradict. The gap was 0.15 Å wider on average than 26 bulk crystals' (Crystallography Open Database), or 0.08 Å without the four whose outermost atoms are pnictogens. The work of separation missed its bar, and at 0.19 J/m² off in a change did no better than predicting none.", "properties": {"shear stiffness": {"bar": "met", "least_change_taken_as_resolved": "40%"}, "normal stiffness": {"bar": "missed, with an error in a change of 76% on all 20 crystals, against a bar of 28%, and 104% for predicting no change", "least_change_taken_as_resolved": "80%"}, "gap between the layers": {"bar": "missed, with an error in a change of 0.33 Å, against a bar of 0.15, and 0.64 for predicting no change", "least_change_taken_as_resolved": "0.35 Å"}}, "failed": {"work of separation": "an error in a change of 0.19 J/m², against a bar of 0.10 and 0.19 for predicting no change"}}, "caution": "Some of these results are doubtful; see the notes after them.", "start": "The layers began as they lie in a measured crystal, of space group 14 (the Crystallography Open Database's entry 4345766; Li et al., Inorganic Chemistry, 1993). Their gap began at 2.63 Å. Once relaxed, they were pressed 1.2 Å closer and relaxed again, which led to the same energy, within 0.002 J/m².", "spins": "The spins began parallel. In one layer as it began, they lower the cell's energy by 0.10 eV. The cell's moment is 7.49 μB.", "k_mesh": [9, 7], "values": {"normal_stiffness_GPa_per_nm": 61.6, "breathing_mode_per_cm": 22.7, "breathing_mode_share_of_rigid_motion": 1.0, "shear_stiffness_GPa_per_nm": 14.2, "shear_modes_per_cm": [5.2, 14.5], "gap_between_outermost_nuclei_angstrom": 2.757, "nearest_atoms": "Te–Te", "nearest_distance_angstrom": 3.89, "work_of_separation_J_per_m2": 0.384, "rigid_pull_angstrom_and_J_per_m2": [[-0.356, 0.0584], [-0.176, 0.012], [0.004, 0.0], [0.184, 0.0093], [0.364, 0.0308], [0.544, 0.0585], [0.724, 0.0885], [0.904, 0.1186], [1.084, 0.1472]], "one_layer_as_it_lies_in_the_joint": {"method": "HSE06 without spin–orbit coupling", "band_gap_eV": 0}, "bilayer": {"method": "r²SCAN+rVV10, as HSE06 gave no result, without spin–orbit coupling", "band_gap_eV": 0}}, "structure_before_relaxing": {"lattice_angstrom": [[6.265, 0.0, 0.0], [0.0, 7.794, 0.0], [0.0, 0.0, 27.0]], "symbols": ["Co", "Ta", "Te", "Co", "Te", "Te", "Ta", "Ta", "Te", "Ta", "Te", "Co", "Te", "Co", "Te", "Te", "Co", "Ta", "Te", "Co", "Te", "Te", "Ta", "Ta", "Te", "Ta", "Te", "Co", "Te", "Co", "Te", "Te"], "positions_angstrom": [[5.309, 0.062, 9.123], [0.096, 2.308, 9.792], [1.523, 0.238, 8.205], [0.956, 7.732, 10.6], [4.698, 2.013, 7.536], [4.742, 7.556, 11.518], [6.169, 5.486, 9.931], [3.229, 1.589, 9.931], [4.699, 5.91, 7.536], [3.036, 6.205, 9.792], [1.566, 1.884, 12.187], [2.176, 3.835, 10.6], [4.656, 3.659, 11.518], [4.089, 3.959, 9.123], [1.609, 4.135, 8.205], [1.567, 5.781, 12.187], [5.309, 3.736, 16.4], [0.096, 5.982, 17.069], [1.523, 3.912, 15.482], [0.956, 3.612, 17.877], [4.698, 5.688, 14.813], [4.742, 3.437, 18.795], [6.169, 1.367, 17.208], [3.229, 5.264, 17.208], [4.699, 1.791, 14.813], [3.036, 2.085, 17.069], [1.566, 5.558, 19.464], [2.176, 7.509, 17.877], [4.656, 7.334, 18.795], [4.089, 7.633, 16.4], [1.609, 0.015, 15.482], [1.567, 1.661, 19.464]], "layer": [0, 0, 0, 0, 0, 0, 0, 0, 0, 0, 0, 0, 0, 0, 0, 0, 1, 1, 1, 1, 1, 1, 1, 1, 1, 1, 1, 1, 1, 1, 1, 1]}, "structure": {"lattice_angstrom": [[6.2465, 0.0, 0.0], [0.0, 7.8011, 0.0], [0.0, 0.0, 27.0]], "symbols": ["Co", "Ta", "Te", "Co", "Te", "Te", "Ta", "Ta", "Te", "Ta", "Te", "Co", "Te", "Co", "Te", "Te", "Co", "Ta", "Te", "Co", "Te", "Te", "Ta", "Ta", "Te", "Ta", "Te", "Co", "Te", "Co", "Te", "Te"], "positions_angstrom": [[5.315, 0.038, 8.997], [0.102, 2.326, 9.688], [1.535, 0.213, 8.111], [0.935, 7.743, 10.603], [4.66, 2.0, 7.473], [4.719, 7.568, 11.468], [6.14, 5.452, 9.901], [3.23, 1.552, 9.901], [4.71, 5.901, 7.473], [3.022, 6.227, 9.688], [1.539, 1.879, 12.12], [2.188, 3.842, 10.603], [4.651, 3.668, 11.468], [4.055, 3.939, 8.997], [1.589, 4.114, 8.111], [1.584, 5.78, 12.12], [5.312, 3.736, 16.393], [0.107, 6.027, 17.095], [1.528, 3.911, 15.528], [0.931, 3.64, 17.999], [4.662, 5.699, 14.876], [4.712, 3.465, 18.885], [6.145, 1.351, 17.308], [3.225, 5.252, 17.308], [4.708, 1.798, 14.876], [3.017, 2.126, 17.095], [1.537, 5.578, 19.523], [2.192, 7.54, 17.999], [4.658, 7.365, 18.885], [4.058, 7.637, 16.393], [1.595, 0.01, 15.528], [1.586, 1.677, 19.523]], "layer": [0, 0, 0, 0, 0, 0, 0, 0, 0, 0, 0, 0, 0, 0, 0, 0, 1, 1, 1, 1, 1, 1, 1, 1, 1, 1, 1, 1, 1, 1, 1, 1]}, "notes_on_the_results": {"warnings": ["The lack of a band gap may be false. Many crystals with a partly filled d shell owe theirs to opposed spins, ordered orbitals or a distortion, and none of those was sought."]}, "run_times": ["r²SCAN+rVV10 single points, 92 runs (16 to 32 atoms): 25 to 3,540 s each on 16 vCPUs (AMD EPYC, Intel Xeon).", "r²SCAN+rVV10 relaxation of the lattice in the DFT code (32 atoms): 1,455 s on 16 vCPUs (AMD EPYC).", "a step, with no result: 2,443 s on 16 vCPUs (Intel Xeon).", "r²SCAN+rVV10 relaxation of the lattice in the DFT code, 4 runs (32 atoms): 2,666 to 5,023 s each on 16 vCPUs (AMD EPYC, Intel Xeon).", "r²SCAN+rVV10 relaxation, 3 runs (16 to 32 atoms): 289 to 1,633 s each on 16 vCPUs (AMD EPYC, Intel Xeon).", "r²SCAN+rVV10 band edges, 4 runs (16 to 32 atoms): 54 to 295 s each on 16 vCPUs (AMD EPYC, Intel Xeon).", "HSE06 band edges (16 atoms): 5,319 s on 16 vCPUs (AMD EPYC).", "a step, with no result as it passed its time limit: 28,804 s on 16 vCPUs (AMD EPYC)."]}